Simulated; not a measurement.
{"formula": "Li2Tl2USe4", "space_group": "C2/m", "property": "electric field gradients and quadrupole couplings", "method": {"name": "r²SCAN+rVV10", "program": "dft", "known_error": "In our tests on 74 crystals, none a known magnet or with a U, 83 quadrupole couplings lay typically 10% from the measured ones, but small ones can be far off, and in four salts with nearly degenerate d orbitals Fe's Mössbauer splittings were mostly 1.6 to 3 times too large."}, "notes": ["The gradients are for atoms at rest. Vzz is the tensor's principal value of largest size. A coupling is the size of eQVzz/h, for the isotope's tabulated quadrupole moment Q (Stone, IAEA, INDC(NDS)-0833, 2021). A site's number counts its element's sites in the structure's order.", "Spin–orbit coupling is left out, which can move the gradients at and beside Tl and U. In our tests it moved some heavy elements' by next to nothing, and Bi's in Bi₂Se₃ by over half.", "We haven't compared a gradient at Tl with measurement, so the known error doesn't cover it.", "The gradients are those of the magnetic state, whose order, uneven filling of the orbitals or slight distortion can give a site a gradient or an asymmetry that the structure's symmetry forbids. Where it makes a site's atoms differ, the largest is given. An NQR line leaves out the hyperfine field of that order, which would split it.", "The remaining notes are on the crystal's structure and ground state.", "A partly filled 5f shell has several states in r²SCAN, and a calculation can end in one that is up to 0.1 eV per atom above the lowest, with another gap and another ranking of the magnetic orders.", "The ground state's moments on uranium are the spins alone, without the orbital moments that spin–orbit coupling brings. The real moments on uranium, and their order, may be quite different, or they may vanish.", "r²SCAN puts the filled 5f levels of uranium too high and the empty ones too low, so the real gap may be much wider than r²SCAN's.", "r²SCAN+rVV10 can choose the wrong magnetic order, or give one to a crystal that really has none."], "caution": "Some of these results are doubtful; see the notes after them.", "values": {"sites": {"Li": {"Vzz_1e21_V_per_m2": 0.034, "asymmetry": 0.66, "Vzz_axis": "at 35° to its shortest bond (to Se)", "isotope": "7Li", "quadrupole_coupling_size_MHz": 0.033, "highest_NQR_line_MHz": 0.018}, "Tl": {"Vzz_1e21_V_per_m2": 5.21, "asymmetry": 0.94}, "U": {"Vzz_1e21_V_per_m2": null}, "Se1": {"Vzz_1e21_V_per_m2": 3.18, "asymmetry": 0.8}, "Se2": {"Vzz_1e21_V_per_m2": 3.18, "asymmetry": 0.59}}}, "structure": {"cell": {"a": 14.113, "b": 4.283, "c": 9.568, "beta": 126.77}, "sites": [["Li", "4i", 0.3064, 0, 0.6319], ["Tl", "4i", 0.3856, 0, 0.2835], ["U", "2a", 0, 0, 0], ["Se", "4i", 0.0892, 0, 0.3537], ["Se", "4i", 0.3408, 0, 0.9268]], "relaxed_in": "r²SCAN+rVV10", "starting_structure": "a calculated one, made by putting other elements into a structure from the Materials Project or the Crystallography Open Database and relaxing it with the learned potential PET-OMat"}, "ground_state": {"method": "r²SCAN+rVV10", "program": "dft", "energy_above_hull_meV_per_atom": 0, "magnetic_order": "ferromagnetic", "kind_of_order_is_decided_in_this_method": false}, "notes_on_the_results": {"notes": ["In 10²¹ V/m², Vzz comes out as +4.75 (asymmetry 0.72) at U. That isn't given as a value, since the f shell may be partly filled, and this calculation can't be relied on for which of its orbitals are filled.", "Where the asymmetry is near 1, Vzz's sign and axis say little.", "The remaining notes are on the crystal's structure and ground state.", "The magnetic order is undecided, since the lowest states are too close to rank with confidence.", "The gap depends on the order: in r²SCAN+rVV10 and on the same k-points, another state, with opposed spins and no net moment, has a gap that is 0.07 eV wider."]}, "run_times": {"this_property": ["r²SCAN+rVV10 single point with electric field gradients (9 atoms, 192 k-points, spin-polarised): 5.9 min on 16 vCPUs (Intel Xeon)."]}}